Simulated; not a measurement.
{"formula": "KBiP2Se6", "space_group": "P2_1", "property": "band gap under pressure", "method": {"name": "r²SCAN+rVV10, from cells of slightly less and more volume with the shape and atoms relaxed, at 0 K", "program": "dft", "known_error": "In our tests of r²SCAN on nine mostly stiff crystals without moments, the gap's dE/d ln V was on average 1.0 eV from the measured one and its dE/dP 7 meV per GPa, though a soft crystal's error per GPa can be many times that."}, "notes": ["The slopes leave out spin–orbit coupling, which can change them.", "The remaining notes are on the crystal's structure and ground state.", "Without spin–orbit coupling, the gap in r²SCAN+rVV10 of a compound of Pb, Bi or Po can be far wider than the real one, as it is in PbTe and Bi₂Te₃.", "With spin–orbit coupling a gap in r²SCAN+rVV10 is usually too narrow, so it needn't be nearer the real one than the gap without."], "caution": "Some of these results are doubtful; see the notes after them.", "structure": {"cell": {"a": 6.931, "b": 7.632, "c": 10.211, "beta": 91.35}, "sites": [["K", "2a", 0.1958, 0, 0.4968], ["Bi", "2a", 0.2898, 0.763, 0.9788], ["P", "2a", 0.1898, 0.2887, 0.8215], ["P", "2a", 0.3017, 0.5095, 0.6975], ["Se", "2a", 0.0777, 0.6939, 0.2652], ["Se", "2a", 0.0853, 0.7149, 0.7261], ["Se", "2a", 0.1463, 0.41, 0.0177], ["Se", "2a", 0.3353, 0.4206, 0.5021], ["Se", "2a", 0.4268, 0.0945, 0.8228], ["Se", "2a", 0.4373, 0.1003, 0.1904]], "relaxed_in": "r²SCAN+rVV10", "starting_structure": "a measured one from the Crystallography Open Database"}, "values": {"gap_slope_with_pressure_meV_per_GPa": -44.7, "gap_slope_with_log_volume_eV": 0.95, "least_direct_gap_slope_with_log_volume_eV": 0.64, "hydrostatic_bulk_modulus_GPa": 21.2}, "ground_state": {"method": "r²SCAN+rVV10", "program": "dft", "energy_above_hull_meV_per_atom": 0, "band_gap_eV": 2.04, "band_gap_with_spin_orbit_eV": 1.4, "magnetic_order": "none"}, "notes_on_the_results": {"notes": ["With 2% less and more volume (steps of 0.02 in ln V), and the shape and atoms relaxed, the pressure changes by +0.46 and −0.38 GPa, which is a bulk modulus of 21.2 GPa. Each 1% of volume changes a by 0.28%, b by 0.35% and c by 0.37%, and the angles too.", "The r²SCAN+rVV10 gap changes by −16 meV when squeezed and by +22 meV when stretched, so dE/d ln V is 0.95 eV and dE/dP is −44.7 meV per GPa.", "The least direct gap changes by −14 meV when squeezed and by +11 meV when stretched, so its dE/d ln V is 0.64 eV and its dE/dP is −30.0 meV per GPa.", "A slope of under 1 eV in the volume is within the method's error, so even its sign is unsure."]}, "run_times": {"this_property": ["r²SCAN+rVV10 relaxation in a fixed cell, 9 runs (20 atoms, 72 k-points): from 34 s (4 steps) to 89 s (7 steps) on 16 vCPUs, summing to 10 min.", "r²SCAN+rVV10 single point with band energies, 3 runs (20 atoms, 24 k-points, bands at 41 k-points): 20 to 30 s each on 16 vCPUs (AMD EPYC), summing to 71 s.", "Together these used 3.0 vCPU-hours."]}}